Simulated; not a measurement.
{"formula": "PtI2", "space_group": "P2_1/c", "property": "surface energy and band edges", "of": {"face": "(1 0 0)", "termination": "I, with Pt at 1.45 Å, I at 2.89 Å and I at 3.10 Å beneath it as cut"}, "method": {"name": "r²SCAN+rVV10 on a slab, with HSE06 for the band edges that are marked so", "program": "our DFT code", "known_error": "In our tests on ten faces, ionisation energies were on average 0.4 eV off in HSE06 and 0.8 in r²SCAN, and up to 1.1 and 1.7 too low (MgO), and seven faces' affinities 0.3 and 0.4 eV off on average, and up to 0.9 and 1.2; the surface energy is untested."}, "notes": ["Layers, chains or molecules can stay where the learned potential left them, with forces under the limit, so the outer atoms' moves are unsure.", "The cut breaks only long contacts, 6.7 Pt–I (3.51 Å) per nm², for the two new faces together.", "The slab is bare and stoichiometric. A learned potential (PET-OMat) chose its cut and starting positions, from which r²SCAN+rVV10 relaxed it, with its middle held. A reconstruction may have been missed.", "The remaining notes are on the crystal's structure and ground state.", "In our tests on compounds of Rh, Ir, Pd, Pt or Au with oxygen or a halogen, the gap in r²SCAN+rVV10 was typically 30 to 50% narrower than HSE06's, which may itself be too wide.", "With spin–orbit coupling a gap in r²SCAN+rVV10 is usually too narrow, so it needn't be nearer the real one than the gap without."], "caution": "The crystal's structure or ground state is in some doubt; see the notes after the results.", "values": {"surface_energy_J_per_m2": 0.2, "ionisation_energy_eV": 5.63, "electron_affinity_eV": 4.33, "ionisation_energy_hse06_eV": 6.06, "electron_affinity_hse06_eV": 4.07, "gap_at_face_eV": 1.3, "tensile_surface_stress_averaged_over_directions_N_per_m": 0.0, "outer_atoms_move_out_from_slab_middle_A": {"I": 0.0}}, "structure": {"cell": {"a": 6.662, "b": 8.663, "c": 6.909, "beta": 103.15}, "sites": [["Pt", "4e", 0.2382, 0.1272, 0.4974], ["I", "4e", 0.0156, 0.5834, 0.7717], ["I", "4e", 0.4616, 0.1687, 0.2349]], "relaxed_in": "r²SCAN+rVV10", "starting_structure": "a calculated one from the Materials Project", "slab": {"atoms": 36, "thickness_A": 19.5, "surface_cell": {"a": 6.91, "b": 8.66, "gamma": 90.0}}}, "ground_state": {"method": "r²SCAN+rVV10", "program": "our DFT code", "energy_above_hull_meV_per_atom": 16, "magnetic_order": "none"}, "notes_on_the_results": {"notes": ["The values leave out spin–orbit coupling, which takes the crystal's gap from 1.30 to 1.18 eV, and can move both band edges.", "Another cut of this face gives 0.31 J/m².", "The remaining notes are on the crystal's structure and ground state.", "Only estimates put some other structures of this formula higher, so one may still be lower. They rest partly on a stored DFT result in VASP's r²SCAN, shifted by a fit to the scale of our DFT code's r²SCAN+rVV10, and partly on a structure that a learned potential relaxed, and DFT didn't."]}, "run_times": {"this_property": ["The learned potential PET-OMat, first guess at the structure, which DFT may not use (12 atoms): 8 s on 4 vCPUs (Intel Xeon).", "The learned potential PET-OMat, screening and relaxations of candidate slabs (at most 128 atoms, 14 faces): 6.1 min on 16 vCPUs (AMD EPYC).", "Our DFT code, r²SCAN+rVV10 relaxation in a fixed cell, 4 runs (6 k-points, cell with vacuum): from 22 s (24 atoms, 5 steps) to 29 s (24 atoms, 6 steps) on 16 vCPUs (AMD EPYC), summing to 1.7 min.", "Our DFT code, r²SCAN+rVV10 single point, 4 runs (9 k-points, cell with vacuum): from 13 s (24 atoms) to 21 s (36 atoms) on 16 vCPUs (AMD EPYC), summing to 68 s.", "Our DFT code, r²SCAN+rVV10 single point, 3 runs: from 12 s (12 atoms, 36 k-points) to 27 s (24 atoms, 4 k-points, cell with vacuum) on 4 vCPUs (AMD EPYC), summing to 64 s.", "Our DFT code, r²SCAN+rVV10 single point with band energies, 2 runs (36 atoms, 9 k-points, bands at 16 k-points, cell with vacuum): 40 to 42 s each on 16 vCPUs (AMD EPYC).", "Our DFT code, r²SCAN+rVV10 single point with band energies, 2 runs (12 atoms, bands at 1 k-point): 9 s (20 k-points) and 15 s (40 k-points) on 4 vCPUs (AMD EPYC).", "Our DFT code, HSE06 single point with band energies (12 atoms, 40 k-points, bands at 6 k-points): 27 s on 32 vCPUs (AMD EPYC).", "Our DFT code, HSE06 single point, 2 runs (24 atoms, 4 k-points, cell with vacuum): 37 to 59 s each on 16 vCPUs (AMD EPYC).", "Together these used 3.5 vCPU-hours.", "These runs were for 2 cuts of its faces together."]}}